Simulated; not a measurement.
{"formula": "Sr2Pt4Al3Sn", "space_group": "P-4m2", "property": "relaxed structure and formation energy", "method": {"name": "r²SCAN", "program": "our DFT code", "known_error": "On alloys and other crystals with few anions or none in our tests, it missed measured formation enthalpies by 0.05 eV per atom and volumes by 1.5% on average. Its competing phases and elements may have used any of our builds. Put on one zero, their energies agreed within 0.13 meV per atom in nine of ten, but about one magnetic run in fifty ended in another state."}, "notes": ["A learned potential took the relaxation's first steps, and DFT finished it. No distortion of lower symmetry was looked for, except any that an order of spins or orbitals brings, so the crystal may be unstable against one.", "The values with spin–orbit coupling rest on a further run, with no atom moved. All the others leave it out. In our tests on six compounds, our DFT code and VASP differed by 0.01 eV per atom on average in the coupling's effect on the formation energy.", "The hull is built from a list of measured and predicted phases of these elements, in the same method. Most of those were relaxed by a learned potential and then loosely by DFT, which in a few left the potential's cell as it was.", "In our tests the cohesive energies of 22 transition metals missed by 0.4 eV per atom on average, and a compound carries its elements' errors in proportion.", "The states at the Fermi level are averaged over about 0.1 eV.", "A label such as Pt1 counts that element's sites, in the structure's order.", "The formation energy is relative to fcc Sr (ferromagnetic in r²SCAN, unlike the real metal; the moments lower that metal by about 8 meV per Sr atom), fcc Pt, fcc Al and grey Sn.", "Our list of phases has no other structure of this formula, so none was compared.", "r²SCAN puts grey tin, the reference for Sn, about 0.1 eV per atom too far below white tin, the metal (against the real difference in Mehl et al., arXiv:2010.07168). So a metal's formation energy can be about 0.1 eV too high for each Sn atom, as our fit to measured intermetallics also finds, with a wide scatter. That changes its energy above the hull only where elemental Sn is a competing phase."], "structure": {"cell": {"a": 4.491, "c": 10.173}, "sites": [["Sr", "2g", 0, 0.5, 0.2396], ["Pt", "1a", 0, 0, 0], ["Pt", "1b", 0.5, 0.5, 0], ["Pt", "2g", 0, 0.5, 0.6384], ["Al", "1c", 0.5, 0.5, 0.5], ["Al", "2g", 0, 0.5, 0.8843], ["Sn", "1d", 0, 0, 0.5]], "relaxed_in": "r²SCAN", "before_relaxation": {"source": "a calculated one from the Alexandria database", "space_group": "P-4m2", "cell": {"a": 4.524, "c": 10.211}, "sites": [["Sr", "2g", 0, 0.5, 0.2401], ["Pt", "1a", 0, 0, 0], ["Pt", "1b", 0.5, 0.5, 0], ["Pt", "2g", 0, 0.5, 0.6383], ["Al", "1c", 0.5, 0.5, 0.5], ["Al", "2g", 0, 0.5, 0.8838], ["Sn", "1d", 0, 0, 0.5]]}}, "values": {"formation_energy_eV_per_atom": -1.004, "energy_above_hull_meV_per_atom": 41, "cohesive_energy_eV_per_atom": 5.04, "band_gap_eV": 0.0, "states_at_fermi_level_per_eV_per_atom": 0.45, "unenhanced_sommerfeld_coefficient_mJ_per_K2_per_mol_of_atoms": 1.06, "density_g_per_cm3": 9.35, "volume_Å3_per_atom": 20.52, "magnetic_order": "none", "formation_energy_with_spin_orbit_eV_per_atom": -0.976, "band_gap_with_spin_orbit_eV": 0.0, "states_at_fermi_level_with_spin_orbit_per_eV_per_atom": 0.47, "dimensions_of_bonding": 3, "is_polar": false, "nearest_neighbours_Å": {"Pt–Al": 2.5, "Pt–Sn": 2.65, "Sr–Pt": 3.31}, "neighbours": {"Sr": "8 Pt (4 at 3.31 and 4 at 3.41 Å), 7 Al (4 at 3.42, 2 at 3.47 and 1 at 3.61 Å) and 2 Sn at 3.47 Å", "Pt1 and Pt2": "4 Al at 2.54 Å, 4 Pt at 3.18 Å and 4 Sr at 3.31 Å", "Pt3": "3 Al (1 at 2.50 and 2 at 2.65 Å), 2 Sn at 2.65 Å and 4 Sr at 3.41 Å", "Al1": "4 Pt at 2.65 Å, 4 Sn at 3.18 Å and 4 Sr at 3.47 Å [distorted cuboctahedron]", "Al2": "5 Pt (1 at 2.50 and 4 at 2.54 Å) and 5 Sr (4 at 3.42 and 1 at 3.61 Å)", "Sn": "4 Pt at 2.65 Å, 4 Al at 3.18 Å and 4 Sr at 3.47 Å [distorted cuboctahedron]"}, "shortest_distances_of_other_pairs_Å": {"Al–Al": 3.95}, "lowest_mixture_of_other_formulas": [{"formula": "SrPt3Al2", "space_group": "P6/mmm", "share_of_atoms": 0.6, "formation_energy_eV_per_atom": -1.106}, {"formula": "PtAl", "space_group": "P2_13", "share_of_atoms": 0.2, "formation_energy_eV_per_atom": -1.11, "structure_is_from": "the Materials Project"}, {"formula": "SrSn", "space_group": "Cmcm", "share_of_atoms": 0.2, "formation_energy_eV_per_atom": -0.795, "structure_is_from": "the Materials Project"}], "energy_above_that_mixture_meV_per_atom": 41}, "notes_on_the_results": {"notes": ["No lower state came from starting with parallel or opposed spins."]}, "run_times": {"relaxation_and_ground_state": ["The learned potential PET-MAD, first guess at the structure, which DFT may not use (10 atoms): 13 s on 4 vCPUs (AMD EPYC).", "Our DFT code, r²SCAN single point, 9 runs (10 atoms): from 11 s (196 k-points, light settings) to 29 s (192 k-points, spin-polarised, light settings) on 4 vCPUs (AMD EPYC), summing to 3.1 min.", "Our DFT code, r²SCAN single point, 3 runs (20 atoms, spin-polarised, light settings): from 22 s (98 k-points) to 30 s (128 k-points) on 16 vCPUs (AMD EPYC), summing to 75 s.", "Our DFT code, r²SCAN relaxation (10 atoms, 196 k-points, 5 steps): 12 s on 16 vCPUs (AMD EPYC).", "Our DFT code, r²SCAN single point with band energies (10 atoms, 216 k-points, bands at 121 k-points): 14 s on 16 vCPUs (AMD EPYC).", "Our DFT code, r²SCAN single point with density of states (10 atoms, 147 k-points, 1,176-point k-mesh for the density of states): 9 s on 16 vCPUs (AMD EPYC).", "Our DFT code, r²SCAN+SOC single point with density of states (10 atoms, 147 k-points, 1,176-point k-mesh for the density of states): 41 s on 16 vCPUs (AMD EPYC).", "Together these used 54 vCPU-minutes."]}}